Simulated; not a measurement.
{"formula": "In3BiTe", "space_group": "P2_1/m", "property": "Bader charges", "method": {"name": "r²SCAN+rVV10, with Bader's analysis of the density", "program": "our DFT code", "known_error": "In our tests on over 100 crystals, our DFT code's and VASP's mean charges of an element differed by 0.01 e in the median, and by about 0.3 e at most, in perchlorates, where our DFT code's match a calculation with all the electrons."}, "notes": ["Sites are numbered by element in the order of the structure's list, and are given only where an element's atoms differ by 0.05 e or more.", "A Bader charge is not an oxidation state: in a salt it's usually smaller, and in an alloy it also counts how the atoms share the space.", "Our own script averages the atoms' charges, and gives any maximum of the density on a bond between two like atoms of a non-metal or metalloid to those atoms.", "Electrons between the atoms, as in an electride, count as an atom's unless the density has a maximum there.", "The values leave out spin–orbit coupling."], "caution": "The crystal's structure or ground state is in some doubt; see the notes after the results.", "values": {"mean_charges_e": {"In": 0.38, "Bi": -0.39, "Te": -0.75}, "charges_of_unlike_sites_e": {"In1": 0.32, "In2": 0.38, "In3": 0.43}, "mean_basin_volumes_Å3": {"In": 27.1, "Bi": 38.0, "Te": 40.0}}, "structure": {"cell": {"a": 7.322, "b": 4.682, "c": 9.878, "beta": 109.85}, "sites": [["In", "2e", 0.0026, 0.25, 0.3947], ["In", "2e", 0.6281, 0.25, 0.6151], ["In", "2e", 0.7003, 0.25, 0.9808], ["Bi", "2e", 0.5499, 0.25, 0.29], ["Te", "2e", 0.0253, 0.25, 0.8273]], "relaxed_in": "r²SCAN+rVV10", "starting_structure": "a calculated one from the Alexandria database"}, "ground_state": {"method": "r²SCAN+rVV10", "program": "our DFT code", "energy_above_hull_meV_per_atom": 81, "magnetic_order": "none"}, "notes_on_the_results": {"notes": ["The remaining notes are on the crystal's structure and ground state.", "The ground state's bands, in r²SCAN+rVV10, touch or overlap only slightly, and that functional can close a real gap."]}, "run_times": {"this_property": ["Our DFT code, r²SCAN+rVV10 single point with Bader charges (10 atoms, 120 k-points): 13 s on 16 vCPUs (AMD EPYC)."]}}